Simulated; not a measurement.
{"formula": "Tl3(SeH)4", "space_group": "P-1", "property": "Bader charges", "method": {"name": "r²SCAN+rVV10, with Bader's analysis of the density", "program": "our DFT code", "known_error": "In our tests on over 100 crystals, our DFT code's and VASP's mean charges of an element differed by 0.01 e in the median, and by about 0.3 e at most, in perchlorates, where our DFT code's match a calculation with all the electrons."}, "notes": ["Sites are numbered by element in the order of the structure's list, and are given only where an element's atoms differ by 0.05 e or more.", "A Bader charge is not an oxidation state: in a salt it's usually smaller, and in an alloy it also counts how the atoms share the space.", "Our own script averages the atoms' charges, and gives any maximum of the density on a bond between two like atoms of a non-metal or metalloid to those atoms.", "Electrons between the atoms, as in an electride, count as an atom's unless the density has a maximum there.", "The values leave out spin–orbit coupling."], "values": {"mean_charges_e": {"Tl": 0.56, "H": -0.1, "Se": -0.32}, "charges_of_unlike_sites_e": {"Tl1": 0.61, "Tl2": 0.54, "Se1": -0.26, "Se2": -0.39}, "mean_basin_volumes_Å3": {"Tl": 30.9, "H": 6.8, "Se": 32.9}}, "structure": {"cell": {"a": 4.235, "b": 4.592, "c": 13.159, "alpha": 90.28, "beta": 81.27, "gamma": 84.69}, "sites": [["Tl", "1a", 0, 0, 0], ["Tl", "2i", 0.3431, 0.4901, 0.3562], ["H", "2i", -0.0016, 0.4158, 0.1789], ["H", "2i", 0.2397, 0.0106, 0.5292], ["Se", "2i", 0.1634, 0.0172, 0.6421], ["Se", "2i", 0.3297, 0.4717, 0.1367]], "relaxed_in": "r²SCAN+rVV10", "starting_structure": "a calculated one from the Alexandria database"}, "ground_state": {"method": "r²SCAN+rVV10", "program": "our DFT code", "energy_above_hull_meV_per_atom": 71, "magnetic_order": "none"}, "run_times": {"this_property": ["Our DFT code, r²SCAN+rVV10 single point with Bader charges (11 atoms, 360 k-points): 29 s on 16 vCPUs (Intel Xeon)."]}}